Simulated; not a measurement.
{"formula": "CeI2F", "space_group": "P6_3/mmc", "property": "orbital make-up of the electronic states", "method": {"name": "r²SCAN+rVV10, with Löwdin's projections of the states", "program": "our DFT code", "known_error": "In our tests on 61 crystals, our DFT code and VASP agreed within 0.05 eV on a centre and 1 point on a share nine times in ten, but another choice of orbitals often changes a share by 10 to 60% of itself, and typically moves a centre by 0.1 eV, or by 0.3 for an early metal's d and 0.7 for a metal's p."}, "notes": ["Our DFT code projects the states on free atoms' orbitals, made orthogonal by Löwdin's method, and our own script averages over energy, so counts and shares are approximate.", "A shell's centre is the mean energy of the middle 80% of its filled states, over all its element's atoms, and its marks are the means around their 10% and 90% points. Its count includes its share of the bonds, so a formally empty shell has one too.", "What a shell has below the lowest energy that is counted, as in the 2s bands of N, O and F, is left out, so its count can be short.", "Energies are from the valence-band top, and states are counted down to −12 eV. A shell may have gaps between its marks, so its centre is a mean and needn't be a level. Weight in a distant band can pull a mark far out, and the centre too.", "The shares of the highest filled and the lowest empty state are means over any states that are degenerate with them. Those within 0.3 eV can differ, since a flatter band nearby can outweigh that state.", "The rest of the states lies in shells that aren't named, such as most elements' outer s, or in no orbital, as between the atoms. Most metals' empty p shells aren't projected on, so their neighbours' counts and shares take in part of that weight.", "The d shell of Ce is wide enough to take in part of the neighbours' states, so its weight in the filled states can be too high.", "These states are calculated without spin–orbit coupling, which would split Ce 4f and I 5p.", "The remaining notes are on the crystal's structure and ground state.", "r²SCAN leaves the 4f electron of trivalent Ce at the Fermi level, which can make an insulator a metal. A partly filled 4f shell has several states in r²SCAN, and a calculation can end in one that is up to 0.1 eV per atom above the lowest.", "r²SCAN+rVV10 can choose the wrong magnetic order, or give one to a crystal that really has none."], "caution": "The crystal's structure or ground state is in some doubt; see the notes after the results.", "structure": {"cell": {"a": 4.241, "c": 15.665}, "sites": [["Ce", "2b", 0, 0, 0.25], ["I", "4f", "1/3", "2/3", 0.6088], ["F", "2c", "1/3", "2/3", 0.25]], "relaxed_in": "r²SCAN+rVV10", "starting_structure": "a calculated one, made by putting other elements into a structure from the Materials Project or the Crystallography Open Database and relaxing it with the learned potential PET-OMat"}, "values": {"filled_shells": {"Ce 5d": {"electrons_per_atom": 1.3, "centre_eV": -3.59, "lower_mark_eV": -6.5, "upper_mark_eV": -1.8}, "Ce 4f": {"electrons_per_atom": 1.2, "centre_eV": -0.24, "lower_mark_eV": -2.7, "upper_mark_eV": 0.0}, "I 5p": {"electrons_per_atom": 5.2, "centre_eV": -2.35, "lower_mark_eV": -3.3, "upper_mark_eV": -1.5}, "F 2p": {"electrons_per_atom": 5.5, "centre_eV": -6.17, "lower_mark_eV": -6.6, "upper_mark_eV": -5.0}}, "shares_within_0.3_eV_of_the_valence_band_top_percent": {"Ce 4f": 97, "I 5p": 2, "Ce 5d": 1}, "shares_within_0.3_eV_of_the_conduction_band_bottom_percent": {"Ce 4f": 97, "I 5p": 1, "Ce 5d": 1}, "shares_of_the_highest_filled_state_percent": {"Ce 4f": 96, "I 5p": 2, "Ce 5d": 1, "F 2p": 1}, "shares_of_the_lowest_empty_state_percent": {"Ce 4f": 96, "Ce 5d": 3, "I 5p": 1, "the rest": 1}}, "ground_state": {"method": "r²SCAN+rVV10", "program": "our DFT code", "energy_above_hull_meV_per_atom": 0, "magnetic_order": "antiferromagnetic", "kind_of_order_is_decided_in_this_method": false}, "notes_on_the_results": {"notes": ["The remaining notes are on the crystal's structure and ground state.", "The magnetic order is undecided, since the states that were compared may fill their orbitals differently.", "In its magnetic order, a distortion shifts atoms by up to 0.04 Å, which is averaged out in the structure that is given.", "Beside the open 4f shell of trivalent Ce, the gap in r²SCAN+rVV10 usually opens at the 4f levels, and one of this size was typically a third of HSE06's in our tests."]}, "run_times": {"this_property": ["Our DFT code, r²SCAN+rVV10 single point with density of states (16 atoms, 84 k-points, 416-point k-mesh for the density of states, spin-polarised): 2.8 min on 16 vCPUs (Intel Xeon)."]}}